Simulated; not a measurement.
{"formula": "YCoPdGe2", "space_group": "I-4m2", "property": "Bader charges", "method": {"name": "r²SCAN, with Bader's analysis of the density", "program": "our DFT code", "known_error": "In our tests on over 100 crystals, our DFT code's and VASP's mean charges of an element differed by 0.01 e in the median, and by about 0.3 e at most, in perchlorates, where our DFT code's match a calculation with all the electrons."}, "notes": ["A Bader charge is not an oxidation state: in a salt it's usually smaller, and in an alloy it also counts how the atoms share the space.", "Our own script averages the atoms' charges, and gives any maximum of the density on a bond between two like atoms of a non-metal or metalloid to those atoms.", "Electrons between the atoms, as in an electride, count as an atom's unless the density has a maximum there.", "The remaining notes are on the crystal's structure and ground state.", "r²SCAN puts the magnetic metals Cr, Fe and Co too low in energy beside many of their compounds, so one that has been made can seem unstable, most of all where that element is among its competing phases.", "r²SCAN can give a metal moments that are too large, or that the real one lacks, and can choose the wrong order."], "values": {"mean_charges_e": {"Y": 1.74, "Co": -0.06, "Pd": -0.79, "Ge": -0.45}, "mean_basin_volumes_Å3": {"Y": 15.7, "Co": 14.2, "Pd": 19.1, "Ge": 18.5}}, "structure": {"cell": {"a": 4.118, "c": 10.15}, "sites": [["Y", "2a", 0, 0, 0], ["Co", "2c", 0, 0.5, 0.25], ["Pd", "2d", 0, 0.5, 0.75], ["Ge", "4e", 0, 0, 0.3776]], "relaxed_in": "r²SCAN", "starting_structure": "a calculated one from the Alexandria database"}, "ground_state": {"method": "r²SCAN", "program": "our DFT code", "energy_above_hull_meV_per_atom": 9, "magnetic_order": "antiferromagnetic"}, "run_times": {"this_property": ["Our DFT code, r²SCAN single point with Bader charges (10 atoms, 576 k-points, spin-polarised): 87 s on 16 vCPUs (AMD EPYC)."]}}